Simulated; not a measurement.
{"guest": "Si", "face": "NiSi₂(111)", "about": "Si in place of Ni, from the face inwards. That bears on whether it gathers at the face of a growing film of NiSi2, or is buried in it. The face was cut from the crystal with a = 5.44 Å, with Si outermost.", "method": "Plane-wave PAW DFT in VASP 6.6.1, with its usual datasets at 450 eV. rev-vdW-DF2 made the structures, from the proposals of the learned potential PET-MAD. RPBE, BEEF-vdW and r²SCAN+rVV10 are single points on those, with all lengths scaled to each one's own lattice. The face is an ideal one, in a small cell with no other defect, and energies are electronic unless they say otherwise. The slab is Ni16Si32, 10.9 Å thick with its lowest 16 atoms held, in a cell of 0.51 nm² by 24.5 Å. Its k-mesh is 3×3 for structures and 5×5 for energies, which are extrapolated from a Gaussian smearing of 0.2 eV, and have a dipole correction. The slab's runs have no spin, and each state was tested for a magnet from one start in rev-vdW-DF2. Against rev-vdW-DF2's, lengths are +0.8% in RPBE, +0.3% in BEEF-vdW, -1.0% in r²SCAN+rVV10. The guest is counted from solid Si, and the atom that it replaces from ferromagnetic solid Ni, which needn't be in equilibrium with this compound.", "search": "One Ni atom was replaced in each of 2 of its planes. At each site, PET-MAD relaxed 32 starts up to 1.5 Å off the site, and DFT the lowest one or two that stayed within 2.4 Å of it and left the other atoms on theirs. Any structure in which whole planes of the film had slid was set aside, even if lower, since these values are for the unfaulted film. The guest may be lower between the atoms, on top of the face, or where a neighbour has filled the site, none of which is sought here, and nor is any barrier.", "known_errors": ["Our check against measurements, mostly quoted ones, had only lone atoms in pure metals, with no halogen and only two on a lattice site. It added the interstitials' zero-point energies. For the deepest H's energy against the enthalpy of solution in the bulk, in 14 cases (H), rev-vdW-DF2 was off by a mean 0.11 eV (24% of their mean size), and by 21% in the changes between them, which met our mark. The first figure is 42% in RPBE, 52% in BEEF-vdW and 23% in r²SCAN+rVV10. For the face's state against the deepest, beside the enthalpy of segregation, in 15 cases (C, S, Si and H), rev-vdW-DF2 was off by a mean 0.29 eV (23% of their mean size), and by 56% in the changes between them, which missed our mark. The first figure is 25% in RPBE, 25% in BEEF-vdW and 30% in r²SCAN+rVV10. Those on a lattice site were off by 0.70 eV (50%) and 0.75 eV (79%), against measurements that we had marked beforehand as weak.", "In random samples, the differences between a case's states and tops moved by a mean 0.01 eV (1% of their mean size) and at most 0.10 eV, in 174 cases, with two more k-points each way in rev-vdW-DF2. Lone atoms' formation energies then moved by a mean 0.01 eV (1% of their mean size) and at most 0.14 eV, in 171 cases. The Bader charges' grid wasn't tested.", "Our DFT code, a second code with its own datasets, differed on the energies between states and tops by a mean 0.02 eV (1% of their mean size) and at most 0.14 eV, in 122 cases, and in r²SCAN+rVV10 by a mean 0.02 eV (1% of their mean size) and at most 0.15 eV, in 122 cases. It didn't repeat the formation energies.", "On lattice sites, a larger slab moved those differences in rev-vdW-DF2 by a mean 0.11 eV (13% of their mean size) and at most 0.53 eV, in 18 cases, and the formation energies by a mean 0.09 eV (5% of their mean size) and at most 0.59 eV, in 20 cases.", "Between the atoms, a larger slab moved those differences in rev-vdW-DF2 by a mean 0.08 eV (4% of their mean size) and at most 0.37 eV, in 9 cases, and the formation energies by a mean 0.05 eV (4% of their mean size) and at most 0.20 eV, in 9 cases.", "With three times the starts, on the same potential, 1 of 119 states and 1 of 15 tops were new or over 0.05 eV lower."], "sites": [{"site_under_the_outermost_atoms_Å": 0.7, "the_guest_lies": "in the site", "formation_energy_eV": {"rev-vdW-DF2": 2.13, "RPBE": 2.15, "BEEF-vdW": 2.15, "r²SCAN+rVV10": 2.46, "range": "0.33 eV, 15% of their mean size", "signs": "agree"}, "energy_over_that_at_3.8_Å_eV": {"rev-vdW-DF2": -0.83, "RPBE": -0.67, "BEEF-vdW": -0.68, "r²SCAN+rVV10": -1.02, "range": "0.35 eV, 44% of their mean size", "signs": "agree"}, "in_rev-vdW-DF2": {"move_off_the_site_Å": 0.5, "height_over_the_clean_face's_outermost_atoms_Å": -0.22, "nearest_neighbours_Å": {"Si": [2.45, 2.45, 2.45, 2.55, 2.55, 2.55, 2.72]}, "bader_charge_e": -0.11, "largest_move_of_a_film_atom_Å": 0.29, "it_and_its_neighbours_Å": "Si 0.00 0.00 -0.22; Si 2.08 -1.20 0.22; Si -2.08 -1.20 0.22; Si 0.00 2.41 0.22; Si -1.95 1.13 -1.42; Si 1.95 1.13 -1.42; Si 0.00 -2.25 -1.42; Si 0.00 0.00 -2.94"}}, {"site_under_the_outermost_atoms_Å": 3.8, "the_guest_lies": "in the site", "formation_energy_eV": {"rev-vdW-DF2": 2.96, "RPBE": 2.81, "BEEF-vdW": 2.83, "r²SCAN+rVV10": 3.48, "range": "0.67 eV, 22% of their mean size", "signs": "agree"}, "in_rev-vdW-DF2": {"move_off_the_site_Å": 0.1, "height_over_the_clean_face's_outermost_atoms_Å": -3.71, "nearest_neighbours_Å": {"Si": [2.46, 2.46, 2.46, 2.46, 2.46, 2.47, 2.5, 2.5]}, "bader_charge_e": -0.08, "largest_move_of_a_film_atom_Å": 0.24, "it_and_its_neighbours_Å": "Si 0.00 0.00 -3.71; Si -2.01 -1.16 -2.89; Si 2.01 -1.16 -2.89; Si 0.00 2.32 -2.89; Si 1.99 1.15 -4.61; Si -1.99 1.15 -4.61; Si 0.00 -2.30 -4.61; Si 0.00 0.00 -6.20; Si 0.00 0.00 -1.20"}}], "run_times": ["rev-vdW-DF2 single points on a crystal at several volumes in VASP, 3 runs (1 to 3 atoms): 356 to 471 s each on 16 vCPUs (AMD EPYC).", "RPBE single points on a crystal at several volumes in VASP, 3 runs (1 to 3 atoms): 23 to 51 s each on 16 vCPUs (AMD EPYC).", "BEEF-vdW single points on a crystal at several volumes in VASP, 3 runs (1 to 3 atoms): 380 to 430 s each on 16 vCPUs (AMD EPYC).", "r²SCAN+rVV10 single points on a crystal at several volumes in VASP, 3 runs (1 to 3 atoms): 106 to 367 s each on 16 vCPUs (AMD EPYC).", "a search with the learned potential PET-MAD, 3 runs (48 atoms): 31 to 59 s each on 16 vCPUs (AMD EPYC, Intel Xeon).", "rev-vdW-DF2 relaxation of a slab in VASP, with the learned potential PET-MAD choosing the steps, 5 runs (48 atoms): 284 to 347 s each on 16 vCPUs (AMD EPYC, Intel Xeon).", "rev-vdW-DF2 single point on a slab in VASP, with Bader's charges by critic2, 3 runs (48 atoms): 310 to 418 s each on 16 vCPUs (AMD EPYC).", "RPBE, BEEF-vdW and r²SCAN+rVV10 single points on a slab in VASP, 3 runs (48 atoms): 1,616 to 2,619 s each on 16 vCPUs (AMD EPYC, Intel Xeon).", "rev-vdW-DF2 test for spin in VASP, 3 runs (48 atoms): 600 to 1,120 s each on 16 vCPUs (AMD EPYC, Intel Xeon)."]}